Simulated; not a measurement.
{"formula": "ZrTiCo4", "space_group": "F-43m", "property": "Bader charges", "method": {"name": "r²SCAN, with Bader's analysis of the density", "program": "our DFT code", "known_error": "In our tests on over 100 crystals, our DFT code's and VASP's mean charges of an element differed by 0.01 e in the median, and by about 0.3 e at most, in perchlorates, where our DFT code's match a calculation with all the electrons."}, "notes": ["A Bader charge is not an oxidation state: in a salt it's usually smaller, and in an alloy it also counts how the atoms share the space.", "Our own script averages the atoms' charges, and gives any maximum of the density on a bond between two like atoms of a non-metal or metalloid to those atoms.", "Electrons between the atoms, as in an electride, count as an atom's unless the density has a maximum there.", "The remaining notes are on the crystal's structure and ground state.", "r²SCAN puts the magnetic metals Cr, Fe and Co too low in energy beside many of their compounds, so one that has been made can seem unstable, most of all where that element is among its competing phases.", "r²SCAN can give a metal moments that are too large, or that the real one lacks, and can choose the wrong order."], "structure": {"cell": {"a": 6.824}, "sites": [["Zr", "4a", 0, 0, 0], ["Ti", "4c", 0.25, 0.25, 0.25], ["Co", "16e", 0.6248, 0.6248, 0.6248]], "relaxed_in": "r²SCAN", "starting_structure": "a calculated one from the Alexandria database"}, "values": {"mean_charges_e": {"Zr": 1.45, "Ti": 1.3, "Co": -0.69}, "mean_basin_volumes_Å3": {"Zr": 13.4, "Ti": 10.7, "Co": 13.8}}, "ground_state": {"method": "r²SCAN", "program": "our DFT code", "energy_above_hull_meV_per_atom": 63, "magnetic_order": "ferrimagnetic"}, "run_times": {"this_property": ["Our DFT code, r²SCAN single point with Bader charges (6 atoms, 10×10×10 k-mesh, spin-polarised): 49 s on 4 vCPUs (AMD EPYC)."]}}